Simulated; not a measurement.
{"material": "amorphous Mo₆₆Ta₂₁Au₁₃", "family": "amorphous metals", "design": {"base": "Mo", "second": "Ta", "second_percent": 21, "third": "Au", "third_percent": 13, "fourth": null, "fourth_percent": 0}, "nominal_atomic_percent": {"Au": 13.0, "Mo": 66.0, "Ta": 21.0}, "method": "One cell of this glass, which learned potentials quenched from the melt and DFT then relaxed. One cell's values scatter about the glass's. So fast a quench leaves more disorder than a real glass has, and the composition may really crystallise or unmix. VASP then calculated the cells in r²SCAN at one k-point, without spin. A cell counts as relaxed if no force is over 0.15 eV/Å. For the moduli, our DFT code relaxed the atoms of this cell further, to a tolerance of 0.01 eV/Å, in r²SCAN at one k-point, at VASP's volume and with spin treated as in VASP. No atom moved by more than 0.03 Å. Our DFT code then relaxed the atoms again under each of six strains, at ±1%. A cell gives no moduli if an atom then moves by over 0.15 Å. One k-point is coarse for a metal, so a finer mesh could move the moduli either way. The moduli are Voigt's averages, an upper bound. Neighbours are counted within the mean of their solid-angle shells, and their means are over the atoms. The mean bond length averages each kind of bond's median. The formation energy is from the elements' crystals and molecules, whose runs had their own cutoff and k-meshes, with no correction.", "check_against_measurements": {"summary": "Against measurements on amorphous metals, this method's mean error, and its root-mean-square error in a change, were: density 3% high and 9% (31 cases); Young's modulus 9% low and 17% (58 cases, and 2 with no value). Over amorphous materials of all sorts, they were 1% high and 2% for 50 bond lengths, and 1% high and 13% for 53 coordination numbers. No formation energy or thermal conductivity was compared. Magnetisations were compared almost only for alloys rich in Fe, Co and Ni. The spins start parallel, so a dilute alloy can keep a moment here and really be no ferromagnet, as Co₄₅Y₅₅ did, with 0.12 T. Moduli for which DFT relaxed the atoms under strain, as here, weren't compared with measurements. In those that were, a learned potential proposed how the atoms shift, which relaxes them less fully, and so gives stiffer values. So this record's method is probably further below measured moduli, on average, than that comparison shows.", "properties": {"density": {"bar": "missed, with an error in a change of 9%, against a bar of 5.5% and 80% for predicting no change", "least_change_taken_as_resolved": "10%"}, "Young's modulus": {"bar": "unchecked", "least_change_taken_as_resolved": "22%"}}}, "atoms_in_the_cell": {"Au": 13, "Mo": 66, "Ta": 21}, "density_g_per_cm3": 12.551, "youngs_modulus_gpa": 122.702, "mean_coordination": 12.76, "mean_bond_length_angstrom": 2.899, "formation_energy_ev_per_atom": 0.252, "bulk_modulus_gpa": 213.272, "shear_modulus_gpa": 43.694, "failures": [], "structure_from_the_learned_potential": {"cubic_cell_side_angstrom": 11.902, "positions_angstrom": {"Au": [[3.386, 11.385, 2.916], [3.342, 10.744, 7.586], [0.197, 10.198, 7.218], [9.865, 8.903, 3.167], [9.78, 7.219, 5.435], [11.408, 7.582, 7.972], [6.209, 2.48, 8.381], [5.762, 5.021, 1.977], [1.027, 9.808, 0.087], [1.915, 5.849, 1.707], [5.896, 9.434, 7.072], [9.804, 10.282, 5.635], [8.68, 9.421, 7.93]], "Mo": [[5.62, 10.904, 9.734], [3.015, 11.493, 10.191], [10.282, 0.213, 8.028], [2.581, 6.72, 4.339], [11.711, 7.861, 1.443], [5.52, 11.439, 0.369], [3.852, 2.13, 1.636], [9.105, 2.672, 11.885], [10.238, 10.295, 0.672], [6.406, 1.554, 5.766], [0.731, 4.303, 3.647], [0.211, 11.771, 10.34], [0.122, 6.86, 3.826], [11.599, 7.207, 10.816], [9.026, 7.243, 9.558], [6.624, 8.017, 9.258], [9.544, 0.395, 10.462], [7.179, 6.836, 6.725], [8.055, 10.208, 10.859], [10.995, 2.865, 7.181], [8.358, 4.602, 1.505], [9.884, 5.901, 2.804], [9.176, 4.983, 10.602], [2.882, 4.798, 6.156], [2.284, 0.363, 0.659], [5.326, 4.231, 6.312], [4.042, 4.091, 8.956], [6.456, 2.35, 1.148], [7.715, 11.235, 4.3], [3.344, 4.065, 3.489], [11.324, 5.052, 9.174], [3.818, 9.021, 5.055], [1.674, 4.805, 10.776], [6.163, 8.718, 11.832], [8.421, 0.432, 1.166], [9.182, 1.229, 5.901], [2.084, 8.02, 6.634], [5.99, 3.32, 3.89], [1.339, 2.598, 5.685], [0.414, 10.694, 2.7], [10.607, 9.573, 9.93], [10.594, 2.788, 2.211], [7.663, 5.411, 4.416], [6.819, 6.345, 11.591], [10.135, 0.103, 3.205], [7.089, 8.588, 4.68], [3.714, 9.456, 11.844], [4.621, 1.716, 10.685], [3.783, 1.812, 4.662], [7.1, 1.003, 10.55], [1.536, 3.555, 8.171], [9.438, 5.439, 7.467], [4.492, 6.256, 10.343], [11.602, 0.492, 5.399], [0.621, 9.218, 4.728], [3.963, 4.29, 0.101], [7.738, 9.991, 1.86], [4.379, 7.211, 1.455], [7.959, 3.702, 6.331], [11.509, 0.92, 0.699], [2.273, 7.351, 11.422], [7.261, 7.354, 2.421], [8.304, 2.194, 3.588], [4.609, 6.674, 7.322], [2.186, 2.159, 10.441], [5.143, 11.382, 5.343]], "Ta": [[11.187, 5.05, 0.559], [2.329, 8.695, 2.505], [1.415, 9.2, 9.36], [0.293, 5.519, 6.282], [5.3, 9.436, 2.797], [8.87, 2.743, 8.852], [4.06, 8.655, 9.239], [11.466, 2.557, 10.097], [6.527, 3.802, 10.946], [9.218, 7.525, 0.487], [2.111, 6.352, 8.67], [1.167, 1.468, 3.214], [2.127, 11.461, 5.291], [5.936, 0.559, 2.936], [3.735, 1.676, 7.503], [1.397, 3.192, 1.055], [6.868, 5.276, 8.711], [7.467, 11.845, 7.772], [1.087, 0.797, 7.977], [5.223, 6.565, 4.356], [10.246, 3.972, 4.791]]}}, "structure_relaxed_by_dft": {"cubic_cell_side_angstrom": 11.886, "positions_angstrom": {"Au": [[3.351, 11.363, 2.858], [3.403, 10.745, 7.52], [0.171, 10.18, 7.182], [9.87, 8.853, 3.195], [9.833, 7.127, 5.447], [11.329, 7.602, 7.955], [6.227, 2.446, 8.379], [5.684, 5.116, 2.021], [1.018, 9.77, 0.08], [1.947, 5.914, 1.683], [5.962, 9.42, 6.902], [9.795, 10.212, 5.589], [8.697, 9.481, 7.943]], "Mo": [[5.61, 10.87, 9.693], [3.032, 11.459, 10.127], [10.261, 0.242, 8.024], [2.593, 6.633, 4.385], [11.724, 7.878, 1.479], [5.55, 11.452, 0.349], [3.801, 2.131, 1.659], [9.139, 2.638, 11.775], [10.202, 10.285, 0.747], [6.387, 1.587, 5.755], [0.71, 4.289, 3.548], [0.223, 11.761, 10.299], [0.164, 6.799, 3.832], [11.572, 7.171, 10.804], [8.95, 7.26, 9.569], [6.565, 8.019, 9.172], [9.583, 0.329, 10.448], [7.225, 6.832, 6.738], [8.078, 10.102, 10.821], [10.975, 2.83, 7.235], [8.281, 4.612, 1.491], [9.882, 5.822, 2.817], [9.165, 5.002, 10.588], [2.905, 4.772, 6.216], [2.253, 0.378, 0.595], [5.382, 4.234, 6.326], [4.034, 4.073, 8.935], [6.513, 2.394, 1.167], [7.544, 11.136, 4.388], [3.291, 4.12, 3.488], [11.286, 5.063, 9.177], [3.805, 9.033, 5.028], [1.685, 4.818, 10.831], [6.206, 8.715, 11.834], [8.431, 0.462, 1.146], [9.142, 1.179, 5.887], [2.069, 7.995, 6.665], [5.908, 3.343, 3.874], [1.306, 2.601, 5.734], [0.374, 10.702, 2.705], [10.553, 9.503, 10.029], [10.466, 2.809, 2.157], [7.669, 5.369, 4.352], [6.824, 6.302, 11.561], [10.043, 0.152, 3.244], [7.446, 8.464, 4.644], [3.707, 9.518, 11.872], [4.628, 1.732, 10.661], [3.774, 1.845, 4.584], [7.105, 0.97, 10.577], [1.532, 3.54, 8.242], [9.413, 5.366, 7.47], [4.483, 6.202, 10.257], [11.564, 0.507, 5.408], [0.619, 9.177, 4.701], [4.0, 4.28, 0.125], [7.724, 9.985, 1.884], [4.416, 7.301, 1.267], [7.934, 3.683, 6.294], [11.495, 0.828, 0.77], [2.365, 7.387, 11.352], [7.231, 7.329, 2.36], [8.264, 2.178, 3.637], [4.527, 6.702, 7.221], [2.192, 2.148, 10.423], [5.033, 11.419, 5.29]], "Ta": [[11.195, 5.072, 0.601], [2.311, 8.708, 2.564], [1.4, 9.22, 9.32], [0.316, 5.459, 6.307], [5.308, 9.426, 2.836], [8.876, 2.733, 8.869], [4.043, 8.655, 9.232], [11.484, 2.554, 10.159], [6.549, 3.776, 10.925], [9.225, 7.503, 0.54], [2.011, 6.337, 8.682], [1.026, 1.547, 3.251], [2.098, 11.445, 5.246], [5.935, 0.568, 2.897], [3.745, 1.737, 7.427], [1.399, 3.188, 1.056], [6.837, 5.281, 8.69], [7.395, 11.849, 7.723], [1.135, 0.765, 7.972], [5.286, 6.744, 4.435], [10.284, 3.863, 4.824]]}}, "run_times": ["tight r²SCAN relaxation in our DFT code, 6 runs (100 atoms): 42 to 96 s each on 16 vCPUs (AMD EPYC).", "r²SCAN relaxations in our DFT code at a strain of each sign, 19 runs (100 atoms): 90 to 167 s each on 16 vCPUs (AMD EPYC)."]}